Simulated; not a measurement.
{"step": "Al(CH3)3* + RhCl(CO)2* → Al(CH3)3Cl* + Rh(CO)2*", "face": "RhAl(110)", "about": "Part of a network of reactions for the thermal atomic layer deposition of RhAl on itself. The slab was cut from the crystal at rev-vdW-DF2's lattice (a = 2.990 Å), and is 6.4 Å thick, with its lowest 50% of atoms held and Al and Rh outermost. In rev-vdW-DF2 it had the lowest surface energy of 8 endings of 5 low-index faces that aren't polar, each in its smallest cell, at chemical potentials midway between those of the film's equilibria with its two neighbouring solids. In rev-vdW-DF2's tests of this slab with Cl, CO and an adatom, a finer k-mesh than the energies' moved an energy of adsorption by up to 0.04 eV (2.3%), a wider cell (where the site was the same) by 0.009 eV (0.5%), and more held layers by 0.06 eV (3.7%), where the percentages are of those energies' mean size.", "method": "Plane-wave PAW DFT in our DFT code. rev-vdW-DF2 made the structures and vibrations, from starts that learned potentials proposed, and r²SCAN+rVV10, optB88-vdW and RPBE are single points on those structures. optB88-vdW is close kin to rev-vdW-DF2, so their agreement shows little, and RPBE has no dispersion, so it binds large fragments too weakly. A star marks what is adsorbed. Each fragment is alone in its cell on a clean face, where a film that grows is crowded and rough. Energies are electronic, with no zero-point energy unless they say so. The slab is Al56Rh56, with its lowest 56 atoms held, in a cell of 1.77 nm² by 25 Å, with a dipole correction. Its k-mesh is 2×2 shifted for structures and 2×2 shifted for energies, which are extrapolated from a Gaussian smearing of 0.2 eV. Each energy had a search for lower electronic states. rev-vdW-DF2's also tested for a magnet, and the other methods have spin only where it found one. Wavenumbers are with the slab held still, so by the reduced mass the stretch of a bond to one of its atoms is too low, by up to about half where that atom is much the lighter. Reactants and products are each at their lowest found, and apart, from runs that aren't among those timed here. For a metal complex that any cycle doses, a whole silane, H2, O2, O3 and N2O, that is only among the forms in which it lands from the gas. Atoms count as bonded within 1.22 times the sum of their covalent radii plus 0.1 Å, and hollows of different stacking aren't told apart.", "search": "The learned potential PET-MAD began 36 scans and 80 guesses with the bonds half made, and refined the lowest, which it also tried at 24 other places. Another learned potential climbed from 32 copies of the lowest tops. DFT tried 2 of the lowest paths, and a lower one may exist. Moves between sites and conformers are taken to be faster than the step. One calculator jumped between all these structures, which is the likely cause of any warning on its trajectory's energy.", "known_errors": ["Against 15 barriers of small molecules on Ru, Rh, Ir and NiAl, derived from measurements (three are those of functionals that match molecular beams, one of them RPBE), the mean absolute error was 0.41 eV (46% of the mean size) in rev-vdW-DF2, 0.50 (55%) in r²SCAN+rVV10, 0.35 (39%) in optB88-vdW and 0.16 (18%) in RPBE. On average rev-vdW-DF2 put the 7 from the gas 0.56 eV (77%) too low, the 5 splittings on the surface 0.29 eV (31%) too low and the 3 recombinations 0.28 eV (22%) too high. In rev-vdW-DF2, 29 differences between them of over 0.2 eV (0.87 on average) were 58% off, and 86% had the right sign. So rev-vdW-DF2 missed our pass mark (0.2 eV and 25%, with differences under 50% off and 85% right in sign). RPBE met it. Trends between faces are barely tested. No measured case had a halogen, a precursor or a large ligand, or was on Mo or a silicide.", "In all 26 whole reactions that were checked against tabulated enthalpies (of metal halides, carbonyls and RuO₄), all four methods put the way from the gaseous precursor to the film too far uphill, by a mean 1.6 to 1.9 eV a molecule (47% to 57% of the mean size). Their spread doesn't show this error, and how it's shared among the steps is unknown.", "A random 162 steps were searched again on PET-MAD alone, about three times as hard and from another seed. In rev-vdW-DF2 its top was over 0.1 eV lower (about 14% of a typical barrier) in 24, and that much higher in 11. Only 10 of the lower ones were converged saddles that lead to the products, and those were at most 0.5 eV lower.", "As a test of the program alone, VASP made r²SCAN+rVV10 single points on the same structures for 1099 steps of smaller fragments without spin. Its barriers differed from our DFT code's by a mean 0.004 eV (0.6% of their mean size), and by at most 0.03."], "outcome": "The top is a saddle that was converged on DFT's forces, with a negative curvature along its mode. DFT relaxations from its two sides gave the structures before and after it. Those could stop at 0.05 eV/Å, so either may be a shelf and no true minimum.", "top_above_the_reactants_eV": {"rev-vdW-DF2": 0.29, "r²SCAN+rVV10": 0.24, "optB88-vdW": 0.25, "RPBE": 0.4, "range": "0.16 eV, 54% of their mean size (0.05 eV without RPBE)"}, "reaction_energy_eV": {"rev-vdW-DF2": -0.23, "r²SCAN+rVV10": -0.28, "optB88-vdW": -0.24, "RPBE": -0.18, "range": "0.10 eV, 43% of their mean size (0.05 eV without RPBE)", "signs": "agree"}, "rates": {"about": "By transition-state theory, at kT/h over the highest in free energy of the top and the two sides, with no tunnelling, diffusion or count of equivalent paths. Where two fragments meet, a constant is per site, and is to be multiplied by both coverages. The adsorbate's atoms vibrate harmonically on a rigid slab, with imaginary modes and those under 50 cm⁻¹ raised to that, which understates the entropy of what is loosely bound.", "°C": [200, 300, 400], "forward": {"rev-vdW-DF2_zero_point_change_to_the_top_eV": -0.01, "rev-vdW-DF2_prefactor_over_the_top_at_300_°C_per_s": "5.5e+12", "log10_rate_constant_per_s": {"rev-vdW-DF2": [9.8, 10.3, 10.7], "r²SCAN+rVV10": [10.3, 10.8, 11.1], "optB88-vdW": [10.2, 10.7, 11.0], "RPBE": [8.6, 9.4, 9.9], "range": [1.7, 1.4, 1.2], "range_without_RPBE": [0.5, 0.5, 0.4]}}, "backward": {"rev-vdW-DF2_zero_point_change_to_the_top_eV": -0.02, "rev-vdW-DF2_prefactor_over_the_top_at_300_°C_per_s": "4.9e+12", "log10_rate_constant_per_s": {"rev-vdW-DF2": [7.4, 8.3, 9.0], "r²SCAN+rVV10": [7.3, 8.3, 8.9], "optB88-vdW": [7.7, 8.6, 9.2], "RPBE": [6.7, 7.7, 8.5], "range": [1.0, 0.9, 0.7], "range_without_RPBE": [0.4, 0.3, 0.3]}}}, "in_rev-vdW-DF2": {"apart": {"Al(CH3)3*": "Al to 2 Al and 2 Rh; C to 1 Rh", "RhCl(CO)2*": "Rh to 1 Al and 2 Rh; C to 1 Rh (×2); Cl to 1 Al and 1 Rh", "Al(CH3)3Cl*": "Al to 2 Al and 1 Rh; C to 1 Al and 1 Rh; H to 1 Al; Cl to 1 Al and 2 Rh", "Rh(CO)2*": "Rh to 2 Al and 2 Rh; C to 1 Rh (×2)"}, "along_the_path": {"before": {"eV_against_the_top_on_the_structures_mesh": -0.22, "parting_Rh14–Cl19_Å": 2.54, "forming_Al1–Cl19_Å": 4.63, "bonded": "Al to 2 Al and 2 Rh; C to 1 Rh (×2); Rh to 2 Al and 1 Rh; Cl to 1 Al and 2 Rh"}, "top": {"eV_against_the_top_on_the_structures_mesh": 0.0, "parting_Rh14–Cl19_Å": 3.0, "forming_Al1–Cl19_Å": 3.36, "bonded": "Al to 1 Al and 2 Rh; C to 1 Rh (×2); Rh to 2 Al and 2 Rh; Cl to 1 Al and 1 Rh"}, "after": {"eV_against_the_top_on_the_structures_mesh": -0.56, "parting_Rh14–Cl19_Å": 4.64, "forming_Al1–Cl19_Å": 2.75, "bonded": "Al to 1 Al and 1 Rh; C to 1 Al and 1 Rh; Rh to 2 Al and 2 Rh; C to 1 Rh (×2); Cl to 1 Al and 2 Rh"}}, "at_the_top": {"bonds_to_the_slab_Å": {"Al1–Rh(s)": [2.52, 2.79], "Al1–Al(s)": [2.79], "C6–Rh(s)": [2.27], "Rh14–Al(s)": [2.37, 2.49], "Rh14–Rh(s)": [2.73, 3.03], "C15–Rh(s)": [2.14], "Cl19–Rh(s)": [2.49], "Cl19–Al(s)": [2.54]}, "own_bonds_Å": {"Al1–C2": 1.98, "Al1–C6": 2.28, "Al1–H7": 1.98, "Al1–C10": 2.0, "Rh14–C15": 1.96, "C15–O16": 1.18, "Rh14–C17": 1.9, "C17–O18": 1.15}, "bader_charge_e": -1.25, "bader_charges_e": {"Al1": 2.14, "C2": -0.7, "C6": -0.41, "C10": -0.71, "Rh14": -0.48, "C15": 0.82, "O16": -1.1, "C17": 0.94, "O18": -1.11, "Cl19": -0.61}, "work_function_eV": {"clean": 5.02, "with_it": 5.06}, "d_band_centre_of_the_bonded_atoms_when_clean_eV": -1.62, "largest_move_of_a_slab_atom_Å": 0.22, "wavenumbers_cm-1": "33i 40 49 54 60 83 87 90 102 118 118 135 141 154 166 180 183 209 213 238 238 253 259 348 374 375 393 426 440 504 542 610 628 670 681 704 795 1171 1183 1261 1354 1358 1376 1392 1399 1463 1821 1986 2734 2863 2869 2922 2927 2995 2997 3000 3027", "structure_Å": "Al1 0.00 0.00 2.13; C2 1.36 -0.74 3.36; H3 0.90 -1.13 4.27; H4 1.94 -1.56 2.90; H5 2.09 0.04 3.65; C6 0.74 2.16 2.11; H7 0.13 1.79 2.98; H8 0.34 3.19 2.09; H9 1.77 2.20 2.48; C10 -1.92 -0.12 2.69; H11 -1.87 -0.86 3.51; H12 -2.74 -0.48 2.05; H13 -2.26 0.85 3.09; Rh14 -3.14 -3.95 1.79; C15 -4.48 -2.55 2.06; O16 -5.19 -2.08 2.87; C17 -3.05 -5.34 3.09; O18 -3.02 -6.22 3.83; Cl19 -0.21 -3.35 2.03; Al(s) 0.78 -1.43 -0.14; Rh(s) 0.76 1.20 0.04; Rh(s) -1.69 -0.49 -0.04; Al(s) -4.25 -4.96 -0.05; Al(s) -1.67 -3.11 -0.04; Rh(s) -4.21 -2.22 -0.04; Rh(s) -1.73 -5.76 -0.19; Rh(s) 0.76 -4.08 -0.15"}}, "notes": ["Whatever has over nine atoms other than H is in a wider cell than the rest. Each energy is taken against its own cell's clean slab."], "doubts": ["Some of these results are doubtful; see the notes after them."], "notes_on_the_results": {"doubts": ["Al(CH3)3Cl* has a pose 0.47 eV lower in rev-vdW-DF2 that counts as broken, though its Al–C distance is only 2.76 Å, so its energy depends on where a bond is taken to end."]}, "run_times": ["a search for a fragment's poses with the learned potential PET-MAD (125 atoms): 1,026 s on 16 vCPUs (Intel Xeon).", "a search for a step's saddles with the learned potential PET-MAD (131 atoms): 4,348 s on 16 vCPUs (AMD EPYC).", "rev-vdW-DF2 search for a saddle and its ends in our DFT code, with the learned potential PET-MAD choosing the steps, 2 runs (131 atoms): 908 to 1,414 s each on 16 vCPUs (AMD EPYC).", "rev-vdW-DF2 relaxation of a slab in our DFT code (112 atoms): 67 s on 16 vCPUs (AMD EPYC).", "rev-vdW-DF2 single point on a slab in our DFT code, with a search for lower electronic states, 3 runs (112 to 131 atoms): 44 to 496 s each on 16 vCPUs (AMD EPYC, Intel Xeon).", "r²SCAN+rVV10 single point on a slab in our DFT code, with a search for lower electronic states, 2 runs (112 to 131 atoms): 190 to 207 s each on 16 vCPUs (AMD EPYC).", "optB88-vdW single point on a slab in our DFT code, with a search for lower electronic states, 2 runs (112 to 131 atoms): 58 to 65 s each on 16 vCPUs (AMD EPYC).", "RPBE single point on a slab in our DFT code, with a search for lower electronic states, 2 runs (112 to 131 atoms): 45 to 46 s each on 16 vCPUs (AMD EPYC).", "searches for saddles and their ends with a learned potential, and not DFT (131 atoms): 15 s on one shared H100.", "rev-vdW-DF2 force constants of an adsorbate by finite differences in our DFT code, 4 runs (131 atoms): 610 to 3,451 s each on 16 vCPUs (AMD EPYC, Intel Xeon)."]}